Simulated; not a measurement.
{"formula": "La3RhO7", "space_group": "Cmcm", "property": "electric field gradients and quadrupole couplings", "method": {"name": "r²SCAN", "program": "dft", "known_error": "In our tests on 74 crystals, none a known magnet or with a U, 83 quadrupole couplings lay typically 10% from the measured ones, but small ones can be far off, and in four salts with nearly degenerate d orbitals Fe's Mössbauer splittings were mostly 1.6 to 3 times too large."}, "notes": ["The gradients are for atoms at rest. Vzz is the tensor's principal value of largest size. A coupling is the size of eQVzz/h, for the isotope's tabulated quadrupole moment Q (Stone, IAEA, INDC(NDS)-0833, 2021). A site's number counts its element's sites in the structure's order.", "The gradients are those of the magnetic state, whose order, uneven filling of the orbitals or slight distortion can give a site a gradient or an asymmetry that the structure's symmetry forbids. Where it makes a site's atoms differ, the largest is given. An NQR line leaves out the hyperfine field of that order, which would split it.", "The remaining notes are on the crystal's structure and ground state.", "r²SCAN can choose the wrong magnetic order, or give one to a crystal that really has none."], "caution": "Some of these results are doubtful; see the notes after them.", "values": {"sites": {"La1": {"Vzz_1e21_V_per_m2": 21.9, "asymmetry": 0.96, "Vzz_axis": "at 89° to its shortest bond (to O)", "isotope": "139La", "quadrupole_coupling_size_MHz": 109, "highest_NQR_line_MHz": 21.1}, "La2": {"Vzz_1e21_V_per_m2": -23.1, "asymmetry": 0.42, "Vzz_axis": "towards a neighbouring O", "isotope": "139La", "quadrupole_coupling_size_MHz": 115, "highest_NQR_line_MHz": 24.2}, "Rh": {"Vzz_1e21_V_per_m2": 13.7, "asymmetry": 0.95}, "O1": {"Vzz_1e21_V_per_m2": 11.2, "asymmetry": 0.01, "isotope": "17O", "quadrupole_coupling_size_MHz": 6.93, "highest_NQR_line_MHz": 2.08}, "O2": {"Vzz_1e21_V_per_m2": -1.26, "asymmetry": 0.97, "isotope": "17O", "quadrupole_coupling_size_MHz": 0.778, "highest_NQR_line_MHz": 0.207}, "O3": {"Vzz_1e21_V_per_m2": 7.34, "asymmetry": 0.14, "isotope": "17O", "quadrupole_coupling_size_MHz": 4.54, "highest_NQR_line_MHz": 1.36}}}, "structure": {"cell": {"a": 11.258, "b": 7.385, "c": 7.602}, "sites": [["La", "4a", 0, 0, 0], ["La", "8g", 0.2175, 0.3219, 0.25], ["Rh", "4b", 0, 0.5, 0], ["O", "4c", 0, 0.4095, 0.25], ["O", "8g", 0.13, 0.0328, 0.25], ["O", "16h", 0.1247, 0.3202, 0.544]], "relaxed_in": "r²SCAN", "starting_structure": "a guess, made by putting other elements into another crystal's structure, and relaxing or resizing it with learned potentials"}, "ground_state": {"method": "r²SCAN", "program": "dft", "energy_above_hull_meV_per_atom": 23, "magnetic_order": "ferromagnetic", "kind_of_order_is_decided_in_this_method": false}, "notes_on_the_results": {"notes": ["Where the asymmetry is near 1, Vzz's sign and axis say little.", "The remaining notes are on the crystal's structure and ground state.", "The magnetic order is undecided, since the lowest states are too close to rank with confidence.", "Without a U, the gap in r²SCAN of a compound with moments on an open d shell can be several times too narrow.", "The ground state leaves out spin–orbit coupling, which is strong on Rh, and can change or remove the moments, and with them the order and any gap."]}, "run_times": {"this_property": ["r²SCAN single point with electric field gradients, 2 runs (22 atoms, spin-polarised): 74 s (300 k-points) and 95 s (576 k-points) on 16 vCPUs (AMD EPYC)."]}}